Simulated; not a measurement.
{"formula": "Zn2TiON2", "space_group": "Cmc2_1", "property": "a calculation that gave no result", "of": {"calculation": "a search for hops corrected in HSE06", "settings": {"ion": "Zn", "by": "interstitial", "directions": 1}}, "method": {"name": "a search for hops corrected in HSE06, for the crystal as relaxed in r²SCAN", "program": "dft"}, "notes": ["The remaining notes are on the crystal's structure and ground state.", "The gap in r²SCAN is typically 20 to 30% too narrow, by our tests."], "structure": {"cell": {"a": 9.656, "b": 5.635, "c": 5.343}, "sites": [["Zn", "8b", 0.1786, 0.1464, 0], ["Ti", "4a", 0, 0.3331, 0.4812], ["O", "4a", 0, 0.3497, 0.8424], ["N", "8b", 0.1566, 0.1797, 0.3675]], "relaxed_in": "r²SCAN", "starting_structure": "a calculated one, made by putting other elements into a structure from the Materials Project or the Crystallography Open Database and relaxing it with the learned potential PET-OMat"}, "ground_state": {"method": "r²SCAN", "program": "dft", "energy_above_hull_meV_per_atom": 18, "magnetic_order": "none"}, "notes_on_the_results": {"notes": ["No barrier is given for interstitial Zn, since HSE06's saddle wasn't reached in 10 steps. The search ran in the learned potential PET-MAD, in a supercell of 72 atoms that repeats every 9.7 Å, with the crystal's lattice held. The interstitial is made by adding Zn²⁺, against a uniform background charge. The lattice is r²SCAN's, and HSE06's own could give another barrier. r²SCAN by the DFT code ran first, and put the saddle that seems to limit the path at 0.19 eV above one form of the interstitial, which needn't be the lowest in r²SCAN, with no correction for the cell's size. That isn't HSE06's value. As the potential relaxes it, without DFT, the interstitial can rest in several forms. Form A is a pair of Zn atoms 2.33 Å apart that share one Zn site. Form B, which is 0.11 eV higher, is at (0.00, 0.03, 0.75), with 1 O at 1.92 Å and 2 N at 1.99 Å. Form C, which is 0.18 eV higher, is a pair of Zn atoms 2.42 Å apart that share one Zn site. In HSE06, with the potential's correction for the cell's size, form A is the lowest, and form B is 0.23 eV higher. Energies are counted from the interstitial's lowest form, and the potential's values, with the same correction for the cell's size, are in brackets. Those values, all of the potential's other figures below and the lengths of the hops come from structures that the potential relaxed and DFT didn't. The interstitial's hop calculated in HSE06 is one from form A to form A, in which 3 atoms move together, by 1.56, 1.32 and 1.17 Å, with its saddle at 0.33 eV (0.26). DFT's steps broke off before they had settled the saddle at 0.33 eV, so that energy is only the last step's, and is no result. The potential's own energies, on structures that it relaxed and DFT didn't, give 0.26 eV. Taken as they stand, DFT's give a path along c at 0.33 eV, which includes 0.00 eV for the cell's size, from structures that the potential relaxed and DFT didn't. That figure comes from a run that broke down, so it is no result. In the supercell the potential has 0.26 eV for the saddle that limits its own easiest path, and on the same structures, with no atom moved, a second potential, PET-OMat, has 0.25 eV."]}, "run_times": {"this_calculation": ["HSE06 single point, 16 runs: from 7 s (12 atoms, 36 k-points) to 61 s (73 atoms, 1 k-point, charged cell) on 16 vCPUs, summing to 9.7 min.", "r²SCAN single point, 7 runs: from 5 s (12 atoms, 36 k-points) to 34 s (73 atoms, 1 k-point, charged cell) on 4 vCPUs, summing to 2.9 min.", "The learned potential PET-MAD, relaxations and nudged elastic bands for an interstitial's hops, then single points of the smaller cell in PET-OMat (73 atoms, at least 19 paths, minima and saddles relaxed again with 289 atoms): 42 min on 16 vCPUs (AMD EPYC).", "The learned potential PET-MAD, finite-difference Hessian to precondition DFT's steps, 3 runs (73 atoms): 70 to 73 s each on 4 vCPUs (AMD EPYC), summing to 3.5 min.", "Together these used 14 vCPU-hours."]}}